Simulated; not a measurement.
{"formula": "RbLiMgPo2", "space_group": "I-4m2", "property": "refractive index and optical absorption", "method": {"name": "r²SCAN+rVV10 by independent particles, moved to HSE06's gap, without excitons, local fields, phonons or spin–orbit coupling", "program": "dft", "known_error": "In our tests on 54 crystals with direct gaps over 1.2 eV, it missed the refractive index measured below the gap by 3% on average, while Abbe numbers were about a quarter too high, and absorption near the edge was often only half the measured."}, "notes": ["If p, d or f levels of Po form a band edge, spin–orbit coupling mixes them, which can shrink the spread between polarisations.", "The onsets share the error of HSE06's gap. We have no test against measurement on compounds of Po or At, and in our tests on 56 of Tl, Pb or Bi, HSE06 without spin–orbit coupling missed the measured gap by 0.5 eV on average, and was usually too wide.", "The remaining notes are on the crystal's structure and ground state.", "Nearly all the compounds of Po from which the hull is built are copies of like elements' compounds, so a missing competing phase is likelier than usual.", "Without spin–orbit coupling, the gap in r²SCAN+rVV10 of a compound of Pb, Bi or Po can be far wider than the real one, as it is in PbTe and Bi₂Te₃.", "With spin–orbit coupling a gap in r²SCAN+rVV10 is usually too narrow, so it needn't be nearer the real one than the gap without."], "caution": "Some of these results are doubtful; see the notes after them.", "structure": {"cell": {"a": 4.662, "c": 15.455}, "sites": [["Rb", "2a", 0, 0, 0], ["Li", "2c", 0, 0.5, 0.25], ["Mg", "2d", 0, 0.5, 0.75], ["Po", "4e", 0, 0, 0.3611]], "relaxed_in": "r²SCAN+rVV10", "starting_structure": "a guess, made by putting other elements into another crystal's structure, with its cell estimated from like compounds, by learned potentials and a fit to DFT's volumes"}, "values": {"refractive_index_at_long_wavelengths": 2.4, "electronic_permittivity": 5.76, "refractive_index_at_589_nm": 2.7, "refractive_index_at_589_nm_by_polarisation": {"across c": 2.65, "along c": 2.79}, "birefringence_at_long_wavelengths": 0.038, "birefringence_at_589_nm": 0.148, "abbe_number": null, "onset_of_direct_absorption_at_1_per_μm_eV": 2.19, "onset_above_band_gap_eV": 0.18, "onset_of_direct_absorption_at_10_per_μm_eV": 3.27, "direct_absorption_at_589_nm_per_μm": 0.29, "efficiency_of_an_ideal_solar_cell_0.5_μm_thick_by_direct_absorption_percent": 17.3}, "ground_state": {"method": "r²SCAN+rVV10", "program": "dft", "energy_above_hull_meV_per_atom": 0, "magnetic_order": "none"}, "notes_on_the_results": {"notes": ["Every transition is moved up by 0.13 eV, which makes the least direct gap 2.09 eV, as in HSE06. The band gap in HSE06 is 2.01 eV, and without phonons nothing is absorbed between the two.", "The transition across r²SCAN+rVV10's least direct gap, at Γ, is allowed: its Kane energy 2|p|²/m is 3.73 eV, as a mean over polarisations (0.00 across c and 11 along c). Another strong transition lies only 0.13 eV higher, and isn't counted.", "Some polarisation reaches 1 per μm at 2.11 eV, and at 2.25 eV all of them do, a spread of 0.14 eV. By axis, it is first reached at 2.25 eV across c and 2.11 eV along c.", "Up to 9 eV, the mean ε₂, smoothed by 0.1 eV, has peaks of 12 at 4.5 eV and 9.6 at 5.9 eV.", "Light of 589 nm lies above the direct gap, so the index there is the real part of a complex one, which we haven't tested and which can change fast with the wavelength. The mean index rises by 0.1946 from 656 to 486 nm, for an Abbe number of 8.7, which doesn't count, since the crystal absorbs at or near those wavelengths.", "Sunlight (AM1.5G) offers 14.3 mA/cm² above the band gap of 2.01 eV, of which a film 500 nm thick on a mirror, with no reflection at its front, absorbs 11.0 by direct transitions. With only the radiative loss of a perfect absorber with that gap, a film's efficiency would be 17.3%.", "Spin–orbit coupling, which is left out, narrows the least direct gap by 0.71 eV, and may move the onsets by as much. The absorption at 589 nm could then be much stronger. A solar cell's efficiency could be far from this one."]}, "run_times": {"this_property": ["HSE06 single point with band energies (5 atoms, 75 k-points, bands at 4 k-points): 41 s on 16 vCPUs (Intel Xeon).", "r²SCAN+rVV10 single point with independent-particle optics, 2 runs (5 atoms, 100 k-points): 12 s (1 k-point for the optics, 11 empty bands) and 61 s (30 empty bands, k·p interpolation between the k-points) on 4 vCPUs (AMD EPYC).", "Together these used 16 vCPU-minutes."]}}